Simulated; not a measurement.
{"formula": "Sr2Nb2O7", "space_group": "Cmc2_1", "property": "core-level binding energy in X-ray photoemission", "of": {"line": "Sr 3d5/2"}, "method": {"name": "HSE06 without the valence electrons' spin–orbit coupling, with a core electron taken out of one atom in a supercell of 88 atoms, and the valence electrons relaxed (ΔSCF)", "program": "dft", "known_error": "In our tests without moments, this calculation in HSE06 put 15 measured lines of elements past Ti too low by 0.4 to 2.8 eV, so only differences between one element's crystals should be set against measurements."}, "notes": ["The hole leaves the supercell charged. The DFT code adds 0.42 eV for its periodic images, with the electrons' permittivity of 4.1 to 4.6 that it gives in r²SCAN.", "Counted from the valence band's top, an energy tells as much of that top as of the atom's charge, and a spectrum that is counted from the Fermi level would lie higher.", "The sites of Sr are numbered as the structure lists them, and a value without a site is the mean over its atoms.", "The energies are the calculation's own, with no measured line to set their scale. In the supercell, the DFT code's search for a lower state of the electrons was off. Satellites, vibrations and surfaces are left out.", "The remaining notes are on the crystal's structure and ground state.", "In a wide-gap oxide of Ti, V, Nb, Ta, Mo or W, the gap in r²SCAN is typically 0 to 15% below the measured edge of absorption, by our tests."], "structure": {"cell": {"a": 3.961, "b": 26.88, "c": 5.736}, "sites": [["Sr", "4a", 0, 0.0515, 0], ["Sr", "4a", 0, 0.2078, 0.4339], ["Nb", "4a", 0, 0.3383, 0.4677], ["Nb", "4a", 0, 0.4419, 0.9989], ["O", "4a", 0, 0.0486, 0.5265], ["O", "4a", 0, 0.1508, 0.0029], ["O", "4a", 0, 0.2855, 0.6798], ["O", "4a", 0, 0.3001, 0.2056], ["O", "4a", 0, 0.3895, 0.7947], ["O", "4a", 0, 0.4073, 0.3027], ["O", "4a", 0, 0.4924, 0.752]], "relaxed_in": "r²SCAN", "starting_structure": "a measured one from the Crystallography Open Database"}, "values": {"binding_energy_from_the_valence_band_top_eV": 129.39, "binding_energy_from_the_valence_band_top_by_site_eV": {"Sr1": 129.48, "Sr2": 129.29}, "counted_from": "the valence band's top"}, "ground_state": {"method": "r²SCAN", "program": "dft", "energy_above_hull_meV_per_atom": 0, "magnetic_order": "none"}, "notes_on_the_results": {"notes": ["The same calculation in plain r²SCAN gives a mean of 131.46 eV. Part of that difference is the core's own, and alike in all of the element's crystals."]}, "run_times": {"this_property": ["HSE06 single point (22 atoms, 16 k-points): 47 s on 16 vCPUs (AMD EPYC).", "r²SCAN DFPT permittivity and Born charges with their ground state (22 atoms, 40 k-points, 120-point k-mesh for the field's response in a reduced basis): 2.7 min on 16 vCPUs (AMD EPYC).", "pydefect, image-charge correction: 2 s on 4 vCPUs (Intel Xeon).", "HSE06 ΔSCF core-level binding energy from a ground state and a spin-polarised core-hole run, 2 runs (88 atoms, 4 k-points): 34 to 41 min each on 32 vCPUs (Intel Xeon).", "r²SCAN single point (22 atoms, 16 k-points): 6 s on 4 vCPUs (AMD EPYC).", "r²SCAN ΔSCF core-level binding energy from a ground state and a spin-polarised core-hole run, 2 runs (88 atoms, 4 k-points): 53 to 58 s each on 16 vCPUs (AMD EPYC).", "Together these used 41 vCPU-hours."]}}